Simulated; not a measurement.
{"title": "Condensation, on hydroxylated bixbyite In₂O₃(111), with 3.4 bridging OH per nm²: first InMe₃ binds at O–H and loses Me as CH₄; then H₂O replaces the grafted group's Me with OH, releasing CH₄ (twice); and in this step the grafted group loses OH as H₂O to another O–H", "sort": "condensation", "process": "Steps of this sort occur in a film's cross-linking during atomic layer deposition. These molecules and this surface are one of many combinations that were calculated for comparison, and need not be a working process.", "equation": "O–H* + O–In(OH)₂* → (O)₂In(OH)* + H₂O", "notation": "A star marks what is bound to the surface. The atoms before a grafted atom count the surface's hydrogens that its ligands have taken, and it may be bonded to more. Me is methyl.", "surface": "hydroxylated bixbyite In₂O₃(111), with 3.4 bridging OH per nm², carrying the product of O–H* + InMe₃ → O–InMe₂* + CH₄, and then of O–InMe₂* + H₂O → O–InMe(OH)* + CH₄, and then of O–InMe(OH)* + H₂O → O–In(OH)₂* + CH₄. Its In atom is bonded to one O and one OH of the face's own", "molecules": ["InMe₃, trimethylindium (TMIn)", "H₂O, water"], "series": [{"series": "on several surfaces: first InMe₃ binds at X–H and loses Me as CH₄; then H₂O replaces the grafted group's Me with OH, releasing CH₄ (twice); and in this step the grafted group loses OH as H₂O to another X–H", "what_changes": "the surface", "here": "hydroxylated bixbyite In₂O₃(111), with 3.4 bridging OH per nm²"}], "method": {"slab": "The slab was cut from the bulk crystal, with 3 trilayers, of which the lowest is held. Water was split on it, at places that were sought with the learned potential PET-MAD and ranked in r²SCAN+rVV10. Its back has the same ending, which is held too. The cell has r²SCAN+rVV10's own lattice constants. For this record DFT relaxed all but the 49 held atoms of the slab's 142 (In₄₉H₁₃O₈₀), in a periodic cell of 14.32 by 14.32 Å at 120° (1.78 nm²) that is 27.5 Å high.", "dft": "Plane-wave PAW DFT in our DFT code, with a cutoff of 540 eV (around which the plane waves fade out), the Γ point alone, Gaussian smearing of 0.01 eV and a dipole correction. Each gas is one molecule in a box, at the same cutoff. Structures were converged on r²SCAN+rVV10's own forces, to 0.03 eV/Å unless a doubt says otherwise, by our optimiser, in which a learned potential only chooses the next point. Each energy is then a single point with a search for lower electronic states, magnetic ones included. The values in HSE06-D3(BJ), rev-vdW-DF2, RPBE and ωB97M-V are such single points on r²SCAN+rVV10's structures, and not those methods' own minima or saddles. RPBE has no dispersion term, so can put a state that dispersion binds, as it does a large adsorbed molecule, far too high.", "search": "Paths were searched with the potential PET-MAD (PET-MAD-S 1.6, learned from r²SCAN without spin), with D3(BJ) added. From 16 choices of reacting atoms it relaxed 215 poses with the bonds half made, tried to climb from 33 of them to saddles, and drove the bonds from 20 other starts, and found 30 paths, repeats included. The choices were of these sorts: at an OH bonded to two In, with that group's own hydrogen; at an OH bonded to three In, with that group's own hydrogen; at an OH bonded to three In, with the proton of a neighbour, an OH bonded to three In; at an O atom bonded to three In, with the proton of a neighbour, an OH bonded to three In. A second learned potential made 161 further searches for saddles. The path that is given began as the second potential's proposal. 8 of the lowest paths were then tried in DFT. The record gives one that runs downhill from the gas if there is one, and otherwise the lowest, preferring those without side reactions. A lower path, or another reaction altogether, may exist."}, "known_errors": ["This sort of step hasn't been checked against measurements. Where 17 of our saddles' energies from the gas were set against experiments, mostly for small molecules on silicon and metals, r²SCAN+rVV10 was off by 0.38 eV on average (70% of their mean size), and too low in 16. On the same structures the error was 0.30 eV (55%) in rev-vdW-DF2, 0.28 eV (51%) in RPBE.", "In 97 random steps of this kind, searched with one potential, a second search with twice the tries found a path more than 0.1 eV lower, or one with no barrier, in 16, where barriers averaged 0.9 eV. Three slower ones hadn't ended, and neither search can find a mechanism that wasn't among its routes.", "On our structures, mostly of non-metals, VASP's single points repeated 133 of r²SCAN+rVV10's barriers to 0.008 eV on average (1% of their mean size), and 159 reaction energies to 0.012 eV (1%). A finer k-mesh moved such values by under 0.01 eV on average (under 1%), and by 0.17 eV at most.", "Energies are electronic ones, extrapolated to no smearing, with no zero-point, thermal or entropy terms and no spin–orbit coupling. They hold for this slab and coverage, and the slab's size wasn't varied for this case."], "doubts": ["Some of these results are doubtful; see the notes after them."], "reacting_bonds": {"site_and_mechanism": "at an O atom bonded to three In, with the proton of a neighbour, an OH bonded to three In", "bonds_to_form": ["H139–O138", "In137–O124"], "bonds_to_break": ["O127–H139"], "bonds_free_to_break_or_stay": ["In137–O138"]}, "outcome": "No saddle was found. The atoms were dragged into the product's bonding, and fell out of it when they were let go. So as far as it was followed, the step needs only the rise to the products apart. The rest of the way to the gas wasn't calculated.", "values": [{"quantity": "rise with no saddle", "definition": "The energy of the products apart less that of the surface before the step. r²SCAN+rVV10 found no saddle on the way. The other methods didn't test for one.", "eV": null, "withheld_because": ["The surface after the step isn't the equation's product, since In137–O124 parted again as it relaxed."]}, {"quantity": "reaction energy", "definition": "The energy of the products apart less that of the surface before the step. It's negative where the step releases energy. The surface after was relaxed from this path's end, and may not be in its lowest form.", "eV": null, "withheld_because": ["The surface after the step isn't the equation's product, since In137–O124 parted again as it relaxed."]}, {"quantity": "reaction energy to the lowest product found", "definition": "The same equation's energy, to the lowest product of a separate search over sites and conformers, which a learned potential proposed and DFT relaxed. No path to that product was calculated. This case's series take this value. Its route or site, before it relaxed: with the In set on three O of the face's, in a search over the places beside its anchor. In it O129 is bonded to In137, In116 and In108; O130 is bonded to H136, In115 and In109; In137 is bonded to O141, O129, O128 and O125.", "eV": {"r²SCAN+rVV10": 1.39, "HSE06-D3(BJ)": 1.47, "rev-vdW-DF2": 1.22, "RPBE": 0.9, "ωB97M-V": 1.44}, "agreement": "The slab's 4 methods with dispersion agree on the sign, and span 0.25 eV, or 18% of r²SCAN+rVV10's value. RPBE, without dispersion, has the same sign as r²SCAN+rVV10."}], "states": {"about": "All of these are r²SCAN+rVV10's, unless a key names another method. An atom's number is its place in the cell, and a bonded neighbour is any atom within about 1.3 times the sum of the covalent radii, which at a saddle can be a mere contact. Energies count from the surface before the step, with any arriving gas far away. Stiff vibrations are the harmonic ones above 1300 cm⁻¹, of the atoms around the reacting bonds alone. A slab's gap and edges are those of the whole thin slab at its k-points, surface states and underside included, so they aren't the material's own. Where a molecule has no bound empty level, its LUMO is a state of its box. The dipole is the whole cell's, and is positive where its positive end is on top.", "in_order": [{"state": "the surface before the step", "is": "a minimum", "energy_eV": 0.0, "lengths_Å": {"H139–O138": 1.75, "In137–O124": 4.15, "O127–H139": 0.99, "In137–O138": 2.04}, "stiff_vibrations_per_cm": [3283, 3770, 3820, 3856], "bonded_neighbours_Å": {"O124": "In114 2.10, In107 2.10, In115 2.20", "O127": "H139 0.99, In108 2.28, In117 2.28, In107 2.34", "In137": "O141 1.99, O138 2.04, O128 2.06, O130 2.13", "O138": "H140 0.96, In137 2.04", "H139": "O127 0.99"}, "bader_charges_e": {"O124": -1.27, "O127": -1.3, "In137": 1.89, "O138": -1.24, "H139": 0.64}, "gap_eV": {"r²SCAN+rVV10": 1.73, "HSE06-D3(BJ)": 2.7}, "band_edges_from_the_vacuum_eV": {"r²SCAN+rVV10": {"highest_filled": -6.29, "lowest_empty": -4.56}, "HSE06-D3(BJ)": {"highest_filled": -6.97, "lowest_empty": -4.27}}, "dipole_e_Å": -0.55}, {"state": "the path's start", "is": "a minimum", "energy_eV": 0.0, "lengths_Å": {"H139–O138": 1.76, "In137–O124": 4.15, "O127–H139": 0.99, "In137–O138": 2.04}}, {"state": "the path's end", "is": "no minimum, but the point to which the atoms were dragged", "energy_eV": 0.9, "lengths_Å": {"H139–O138": 1.11, "In137–O124": 2.31, "O127–H139": 1.34, "In137–O138": 2.16}, "other_bonds_since_the_reactants": "In105–O128 parted"}, {"state": "the surface after the step", "is": "a minimum", "lengths_Å": {"In137–O124": 3.57}, "stiff_vibrations_per_cm": [3513, 3831], "bonded_neighbours_Å": {"O124": "In114 2.09, In107 2.10, In115 2.23", "O127": "In137 2.12, In108 2.30, In107 2.31, In117 2.41", "In137": "O141 2.00, O130 2.06, O127 2.12, O128 2.12"}, "bader_charges_e": {"O124": -1.28, "O127": -1.29, "In137": 1.84}, "gap_eV": {"r²SCAN+rVV10": 1.68, "HSE06-D3(BJ)": 2.65}, "band_edges_from_the_vacuum_eV": {"r²SCAN+rVV10": {"highest_filled": -6.13, "lowest_empty": -4.45}, "HSE06-D3(BJ)": {"highest_filled": -6.8, "lowest_empty": -4.15}}, "dipole_e_Å": -0.42, "other_bonds_since_the_reactants": "O127–In137 formed"}, {"state": "the leaving gas", "is": "a molecule of H₂O", "lengths_Å": {"H139–O138": 0.96}, "stiff_vibrations_per_cm": [1642, 3810, 3913], "bonded_neighbours_Å": {"O138": "H139 0.96, H140 0.96", "H139": "O138 0.96"}, "bader_charges_e": {"O138": -1.14, "H139": 0.57}, "homo_lumo_gap_eV": {"r²SCAN+rVV10": 7.22, "HSE06-D3(BJ)": 7.97}}]}, "structures": {"about": "Positions in Å of the reacting groups and the atoms that hold them, with the vacuum along +z. The slab is periodic in its plane, so two bonded atoms may be printed a cell apart. The minima and saddles are r²SCAN+rVV10's.", "the path's start": "In107 12.67 3.07 14.11; In108 14.33 -0.02 14.20; In114 8.94 2.96 14.47; In115 10.97 0.19 14.39; In117 16.18 2.93 14.49; O124 10.89 2.32 14.93; O127 14.32 1.94 15.35; O128 12.74 -1.05 15.27; O130 10.44 -0.10 16.52; In137 12.30 -0.81 17.27; O138 13.54 0.77 17.65; H139 14.13 1.73 16.30; H140 13.75 0.92 18.57; O141 12.25 -2.27 18.61", "the surface after the step": "In107 12.70 3.06 14.10; In108 14.34 -0.02 14.00; In114 8.90 2.98 14.47; In115 11.01 0.21 14.43; In117 16.15 2.90 14.53; O124 10.87 2.40 14.87; O127 14.16 1.81 15.38; O128 12.79 -0.93 15.24; O130 11.17 0.67 16.78; In137 13.23 0.50 16.75; O141 14.72 -0.11 17.94"}, "notes_on_the_results": {"doubts": ["Another proposed path, which might be lower, came to nothing in DFT. It reacted in another way first."]}, "run_times": ["search for the lowest product with the learned potential PET-MAD and D3(BJ), 4 runs (142 to 151 atoms): 479 to 734 s each on 16 vCPUs (AMD EPYC, Intel Xeon).", "first guesses at the step's saddles with the learned potential PET-MAD and D3(BJ), 4 runs (142 to 151 atoms): 397 to 771 s each on 16 vCPUs (AMD EPYC, Intel Xeon).", "relaxations with a learned potential, and not DFT, 4 runs (139 to 146 atoms): 27 to 71 s each on one shared H100.", "checks of the proposed structures with the learned potential PET-MAD and D3(BJ), 5 runs (142 to 151 atoms): 42 to 317 s each on 8 vCPUs (AMD EPYC, Intel Xeon).", "r²SCAN+rVV10 relaxation in our DFT code, with the learned potential PET-MAD choosing the steps, 25 runs (138 to 146 atoms): 46 to 418 s each on 16 vCPUs (AMD EPYC, Intel Xeon).", "r²SCAN+rVV10 single point in our DFT code, with a search for lower electronic states, 29 runs (138 to 146 atoms): 71 to 370 s each on 16 vCPUs (AMD EPYC, Intel Xeon, Intel Xeon Platinum 8488C).", "r²SCAN+rVV10 relaxation of a molecule in our DFT code, with the learned potential PET-MAD choosing the steps, 3 runs (3 to 13 atoms): 12 to 25 s each on 8 vCPUs (AMD EPYC).", "r²SCAN+rVV10 single point of a molecule in our DFT code, with a search for lower electronic states, 3 runs (3 to 13 atoms): 15 to 23 s each on 8 vCPUs (AMD EPYC).", "relaxations with the learned potential PET-MAD and D3(BJ), 4 runs (139 to 146 atoms): 95 to 266 s each on 16 vCPUs (AMD EPYC, Intel Xeon).", "search for the step's paths with the learned potential PET-MAD and D3(BJ) (142 atoms): 3,301 s on 16 vCPUs (Intel Xeon).", "searches for saddles and their ends with a learned potential, and not DFT, 3 runs (142 atoms): 35 to 302 s each on one shared H100.", "turning groups about their bonds, with no energies: 2 s on 4 vCPUs (Intel Xeon).", "r²SCAN+rVV10 search for saddles and their ends in our DFT code, with the learned potential PET-MAD choosing the steps (142 atoms): 15,250 s on 16 vCPUs (Intel Xeon).", "rev-vdW-DF2 single point in our DFT code, with a search for lower electronic states, 3 runs (139 to 142 atoms): 85 to 148 s each on 16 vCPUs (Intel Xeon).", "RPBE single point in our DFT code, with a search for lower electronic states, 3 runs (139 to 142 atoms): 46 to 77 s each on 16 vCPUs (AMD EPYC, Intel Xeon).", "HSE06-D3(BJ) single point in our DFT code, with a search for lower electronic states, 3 runs (139 to 142 atoms): 21 to 23 s each on one H100.", "ωB97M-V single point in our DFT code, with a search for lower electronic states, 3 runs (139 to 142 atoms): 40 to 51 s each on one H100.", "rev-vdW-DF2 single point of a molecule in our DFT code, with a search for lower electronic states (3 atoms): 11 s on 8 vCPUs (AMD EPYC).", "RPBE single point of a molecule in our DFT code, with a search for lower electronic states (3 atoms): 19 s on 8 vCPUs (Intel Xeon).", "HSE06-D3(BJ) single point of a molecule in our DFT code, with a search for lower electronic states (3 atoms): 12 s on 8 vCPUs (AMD EPYC).", "ωB97M-V single point of a molecule in our DFT code, with a search for lower electronic states (3 atoms): 105 s on 8 vCPUs (Intel Xeon).", "r²SCAN+rVV10 force constants by finite differences in our DFT code, 2 runs (139 to 142 atoms): 1,442 to 1,905 s each on 16 vCPUs (AMD EPYC, Intel Xeon).", "r²SCAN+rVV10 force constants by finite differences in our DFT code (3 atoms): 38 s on 8 vCPUs (AMD EPYC)."]}